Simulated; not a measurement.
{"step": "Al(CH3)F* → AlF* + CH3*", "face": "RuAl(110)", "about": "Part of a network of reactions for the thermal atomic layer deposition of RuAl on itself. The slab was cut from the crystal at rev-vdW-DF2's lattice (a = 2.993 Å), and is 6.3 Å thick, with its lowest 50% of atoms held and Al and Ru outermost. In rev-vdW-DF2 its surface energy is 42% above that of the lowest face that was tried, (100), at chemical potentials midway between those of the film's equilibria with its two neighbouring solids. In rev-vdW-DF2's tests of this slab with Cl, CO and an adatom, a finer k-mesh than the energies' moved an energy of adsorption by up to 0.007 eV (0.4%), a wider cell (where the site was the same) by 0.01 eV (0.6%), and more held layers by 0.05 eV (2.7%), where the percentages are of those energies' mean size. The clean slab has no moment in rev-vdW-DF2, but r²SCAN+rVV10 has a magnetic state that is 1 meV an atom lower, which isn't used.", "method": "Plane-wave PAW DFT in our DFT code. rev-vdW-DF2 made the structures and vibrations, from starts that learned potentials proposed, and r²SCAN+rVV10, optB88-vdW and RPBE are single points on those structures. optB88-vdW is close kin to rev-vdW-DF2, so their agreement shows little, and RPBE has no dispersion, so it binds large fragments too weakly. A star marks what is adsorbed. Each fragment is alone in its cell on a clean face, where a film that grows is crowded and rough. Energies are electronic, with no zero-point energy unless they say so. The slab is Al32Ru32, with its lowest 32 atoms held, in a cell of 1.01 nm² by 25 Å, with a dipole correction. Its k-mesh is 2×2 shifted for structures and 3×3 for energies, which are extrapolated from a Gaussian smearing of 0.2 eV. Each energy had a search for lower electronic states. rev-vdW-DF2's also tested for a magnet, and the other methods have spin only where it found one. Wavenumbers are with the slab held still, so by the reduced mass the stretch of a bond to one of its atoms is too low, by up to about half where that atom is much the lighter. Reactants and products are each at their lowest found, and apart, from runs that aren't among those timed here. Atoms count as bonded within 1.22 times the sum of their covalent radii plus 0.1 Å, and hollows of different stacking aren't told apart.", "search": "The learned potential PET-MAD began 18 scans and 40 guesses with the bonds half made, and refined the lowest, which it also tried at 24 other places. Another learned potential climbed from 32 copies of the lowest tops. DFT tried 3 of the lowest paths, and a lower one may exist. Moves between sites and conformers are taken to be faster than the step. One calculator jumped between all these structures, which is the likely cause of any warning on its trajectory's energy.", "known_errors": ["Against 15 barriers of small molecules on Ru, Rh, Ir and NiAl, derived from measurements (three are those of functionals that match molecular beams, one of them RPBE), the mean absolute error was 0.41 eV (46% of the mean size) in rev-vdW-DF2, 0.50 (55%) in r²SCAN+rVV10, 0.35 (39%) in optB88-vdW and 0.16 (18%) in RPBE. On average rev-vdW-DF2 put the 7 from the gas 0.56 eV (77%) too low, the 5 splittings on the surface 0.29 eV (31%) too low and the 3 recombinations 0.28 eV (22%) too high. In rev-vdW-DF2, 29 differences between them of over 0.2 eV (0.87 on average) were 58% off, and 86% had the right sign. So rev-vdW-DF2 missed our pass mark (0.2 eV and 25%, with differences under 50% off and 85% right in sign). RPBE met it. Trends between faces are barely tested. No measured case had a halogen, a precursor or a large ligand, or was on Mo or a silicide.", "In all 26 whole reactions that were checked against tabulated enthalpies (of metal halides, carbonyls and RuO₄), all four methods put the way from the gaseous precursor to the film too far uphill, by a mean 1.6 to 1.9 eV a molecule (47% to 57% of the mean size). Their spread doesn't show this error, and how it's shared among the steps is unknown.", "A random 162 steps were searched again on PET-MAD alone, about three times as hard and from another seed. In rev-vdW-DF2 its top was over 0.1 eV lower (about 14% of a typical barrier) in 24, and that much higher in 11. Only 10 of the lower ones were converged saddles that lead to the products, and those were at most 0.5 eV lower.", "As a test of the program alone, VASP made r²SCAN+rVV10 single points on the same structures for 1099 steps of smaller fragments without spin. Its barriers differed from our DFT code's by a mean 0.004 eV (0.6% of their mean size), and by at most 0.03."], "outcome": "On the lowest proposed path DFT found no saddle, and its start relaxed straight to the products. The top is no stationary point: DFT relaxed it with its reacting coordinates held where PET-MAD's path was highest, and with springs on any other bond within the adsorbate that was about to part.", "top_above_the_reactants_eV": {"rev-vdW-DF2": 0.0, "r²SCAN+rVV10": 0.02, "optB88-vdW": 0.01, "RPBE": 0.03, "range": "0.03 eV, of values near zero (0.02 eV without RPBE)"}, "reaction_energy_eV": {"rev-vdW-DF2": -0.24, "r²SCAN+rVV10": -0.24, "optB88-vdW": -0.16, "RPBE": -0.1, "range": "0.14 eV, 76% of their mean size (0.08 eV without RPBE)", "signs": "agree"}, "rates": {"about": "By transition-state theory, at kT/h over the highest in free energy of the top and the two sides, with no tunnelling, diffusion or count of equivalent paths. Where two fragments meet, a constant is per site, and is to be multiplied by both coverages. The adsorbate's atoms vibrate harmonically on a rigid slab, with imaginary modes and those under 50 cm⁻¹ raised to that, which understates the entropy of what is loosely bound.", "°C": [200, 300, 400], "forward": {"rev-vdW-DF2_zero_point_change_to_the_top_eV": -0.01, "rev-vdW-DF2_prefactor_over_the_top_at_300_°C_per_s": "1.8e+12", "log10_rate_constant_per_s": {"rev-vdW-DF2": [12.3, 12.3, 12.3], "r²SCAN+rVV10": [12.2, 12.2, 12.2], "optB88-vdW": [12.2, 12.2, 12.2], "RPBE": [12.0, 12.0, 12.1], "range": [0.3, 0.3, 0.2], "range_without_RPBE": [0.1, 0.1, 0.1]}}, "backward": {"rev-vdW-DF2_zero_point_change_to_the_top_eV": 0.04, "rev-vdW-DF2_prefactor_over_the_top_at_300_°C_per_s": "6.3e+12", "log10_rate_constant_per_s": {"rev-vdW-DF2": [9.8, 10.3, 10.7], "r²SCAN+rVV10": [9.7, 10.2, 10.6], "optB88-vdW": [10.6, 11.0, 11.2], "RPBE": [10.9, 11.3, 11.5], "range": [1.2, 1.1, 0.9], "range_without_RPBE": [0.9, 0.8, 0.6]}}}, "in_rev-vdW-DF2": {"apart": {"Al(CH3)F*": "Al to 2 Al and 2 Ru; C to 1 Ru", "AlF*": "Al to 2 Al and 2 Ru", "CH3*": "C to 1 Al and 2 Ru"}, "along_the_path": {"top": {"eV_against_the_top_on_the_structures_mesh": 0.0, "parting_Al1–C2_Å": 2.31, "bonded": "Al to 2 Al and 2 Ru; C to 1 Ru"}, "after": {"eV_against_the_top_on_the_structures_mesh": -0.3, "parting_Al1–C2_Å": 3.1, "bonded": "Al to 2 Al and 2 Ru; C to 2 Ru; H to 1 Ru"}}, "at_the_top": {"bonds_to_the_slab_Å": {"Al1–Ru(s)": [2.41, 2.47], "Al1–Al(s)": [2.88, 2.88], "C2–Ru(s)": [2.29]}, "own_bonds_Å": {"Al1–C2": 2.31, "C2–H3": 1.11, "C2–H4": 1.1, "C2–H5": 1.1, "Al1–F6": 1.67}, "bader_charge_e": 0.64, "bader_charges_e": {"Al1": 1.93, "C2": -0.45, "H3": 0.01, "H4": 0.01, "H5": 0.02, "F6": -0.87}, "work_function_eV": {"clean": 4.91, "with_it": 5.22}, "d_band_centre_of_the_bonded_atoms_when_clean_eV": -0.83, "largest_move_of_a_slab_atom_Å": 0.2, "wavenumbers_cm-1": "75i 54 94 167 173 192 197 258 376 598 711 813 1203 1387 1392 2827 2927 2980", "structure_Å": "Al1 0.00 0.00 1.94; C2 1.29 1.87 2.34; H3 1.93 2.76 2.20; H4 0.44 2.23 2.95; H5 1.90 1.20 2.97; F6 -0.24 -0.34 3.55; Al(s) -1.70 1.23 -0.03; Al(s) 1.72 -1.19 -0.03; Ru(s) -0.89 -1.26 0.01; Ru(s) 0.93 1.32 0.15"}}, "run_times": ["a search for a fragment's poses with the learned potential PET-MAD (70 atoms): 354 s on 16 vCPUs (AMD EPYC).", "a search for a step's saddles with the learned potential PET-MAD (70 atoms): 398 s on 16 vCPUs (AMD EPYC).", "rev-vdW-DF2 search for a saddle and its ends in our DFT code, with the learned potential PET-MAD choosing the steps, 2 runs (70 atoms): 362 to 731 s each on 16 vCPUs (AMD EPYC).", "rev-vdW-DF2 relaxation of a slab in our DFT code (64 atoms): 22 s on 16 vCPUs (AMD EPYC).", "rev-vdW-DF2 single point on a slab in our DFT code, with a search for lower electronic states, 3 runs (64 to 70 atoms): 15 to 615 s each on 16 vCPUs (AMD EPYC, Intel Xeon).", "r²SCAN+rVV10 single point on a slab in our DFT code, with a search for lower electronic states, 2 runs (64 to 70 atoms): 114 to 202 s each on 16 vCPUs (AMD EPYC, Intel Xeon).", "optB88-vdW single point on a slab in our DFT code, with a search for lower electronic states, 2 runs (64 to 70 atoms): 29 to 91 s each on 16 vCPUs (AMD EPYC, Intel Xeon).", "RPBE single point on a slab in our DFT code, with a search for lower electronic states, 2 runs (64 to 70 atoms): 24 to 46 s each on 16 vCPUs (AMD EPYC, Intel Xeon).", "searches for saddles and their ends with a learned potential, and not DFT (70 atoms): 16 s on one shared H100.", "rev-vdW-DF2 force constants of an adsorbate by finite differences in our DFT code (70 atoms): 598 s on 16 vCPUs (AMD EPYC)."]}